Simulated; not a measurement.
{"formula": "La6SbAs2Se3", "space_group": "C2/m", "property": "Bader charges", "method": {"name": "r²SCAN+rVV10, with Bader's analysis of the density", "program": "our DFT code", "known_error": "In our tests on over 100 crystals, our DFT code's and VASP's mean charges of an element differed by 0.01 e in the median, and by about 0.3 e at most, in perchlorates, where our DFT code's match a calculation with all the electrons."}, "notes": ["A Bader charge is not an oxidation state: in a salt it's usually smaller, and in an alloy it also counts how the atoms share the space.", "Our own script averages the atoms' charges, and gives any maximum of the density on a bond between two like atoms of a non-metal or metalloid to those atoms.", "Electrons between the atoms, as in an electride, count as an atom's unless the density has a maximum there.", "The values leave out spin–orbit coupling."], "structure": {"cell": {"a": 19.06, "b": 4.381, "c": 8.756, "beta": 103.03}, "sites": [["La", "4i", 0.169, 0, 0.5785], ["La", "4i", 0.1702, 0, 0.0932], ["La", "4i", 0.4968, 0, 0.7402], ["Sb", "2a", 0, 0, 0], ["As", "4i", 0.3324, 0, 0.6655], ["Se", "2c", 0, 0, 0.5], ["Se", "4i", 0.3351, 0, 0.1669]], "relaxed_in": "r²SCAN+rVV10", "starting_structure": "a calculated one from the Alexandria database"}, "values": {"mean_charges_e": {"La": 1.6, "Sb": -1.65, "As": -1.8, "Se": -1.45}, "mean_basin_volumes_Å3": {"La": 23.5, "Sb": 41.0, "As": 35.5, "Se": 34.3}}, "ground_state": {"method": "r²SCAN+rVV10", "program": "our DFT code", "energy_above_hull_meV_per_atom": 13, "magnetic_order": "none"}, "run_times": {"this_property": ["Our DFT code, r²SCAN+rVV10 single point with Bader charges (12 atoms, 288 k-points): 31 s on 16 vCPUs (AMD EPYC)."]}}